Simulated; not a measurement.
{"formula": "ScWN3", "space_group": "R3c", "property": "point defect", "of": {"defect": "Nb on W's site"}, "method": {"name": "HSE06 supercell at one k-point, with the atoms held where r²SCAN left them after a search in PBEsol, and corrected for its size", "program": "VASP 6.6.1, with our DFT code for the band gap and the permittivities, and pydefect 0.10.1 for the correction"}, "notes": ["Charges from +3 to −1 were calculated, in a supercell of 80 atoms whose images lie 10.6 Å apart. There, at one mean-value k-point, away from Γ, VASP relaxed 16 defect structures with PBEsol, and then, with r²SCAN, the best at each charge that the defect held. A relaxation stops, often at its first step in the second functional, once it is predicted to gain under 4 meV more in the first or 8 meV in the second, and that gain is counted. One that runs out of steps may have up to 50 meV left. The size correction (after Kumagai and Oba) uses a static permittivity of 23 to 90 by axis.", "Where Nb has a partly filled d or f shell, its levels are less sure, since its structures and spins come from semilocal functionals, and a hybrid too can misplace such a shell.", "This Nb has no valence electron left to give once the defect's charge is −1, so at +3 the further holes are on the host's atoms. Only the nearest neighbours are listed, so longer bonds may be left out.", "The remaining notes are on the crystal's structure and ground state.", "The gap in r²SCAN is typically 20 to 30% too narrow, by our tests.", "With spin–orbit coupling a gap in r²SCAN is usually too narrow, so it needn't be nearer the real one than the gap without."], "caution": "Some of these results are doubtful; see the notes after them.", "values": {"host_band_gap_eV": 2.44, "stable_charges": [3, -1], "transition_levels": [{"charges": "+3/-1", "above_valence_band_eV": 1.05, "below_conduction_band_eV": 1.39}]}, "structure": {"cell": {"a": 5.318, "c": 14.16}, "sites": [["Sc", "6a", 0, 0, 0], ["W", "6a", 0, 0, 0.2207], ["N", "18b", 0.0545, 0.3402, 0.2782]], "relaxed_in": "r²SCAN", "starting_structure": "a calculated one from the Alexandria database"}, "ground_state": {"method": "r²SCAN", "program": "our DFT code", "energy_above_hull_meV_per_atom": 49, "magnetic_order": "none"}, "notes_on_the_results": {"notes": ["VASP then ran HSE06 on four of the defect's structures and on the perfect cell, with the atoms held. Those are the states that were stable in r²SCAN or might become so, with any other spin that lay lowest in PBEsol but that neither of the two could hold, and the hybrid hasn't tested any other charge. The valence-band top is the perfect cell's highest level, moved by r²SCAN's step from its k-point to the true top, and the gap of 2.4 eV is HSE06's by our DFT code. These values leave out spin–orbit coupling, which narrows the ground state's gap by 0.11 eV.", "As the Fermi level rises through the gap, the defect's charge goes from +3 to −1. (+3/−1) lies 1.05 eV above the valence-band top and 1.39 eV below the conduction-band bottom. It takes more than one electron at once (negative U), and there the charge +2 lies 0.40 eV higher, +1 lies 1.09 eV higher and 0 lies 1.05 eV higher by a hydrogen-like estimate.", "Counting from the valence-band top, the study from r²SCAN's energies, in the same gap, has (+3/−1) at 0.95 eV.", "At a charge of −1, it has 6 N at 1.95 to 2.28 Å, where W had 6 N at 1.87 to 2.24 Å. At a charge of +3, it has 6 N at 1.91 to 2.31 Å, where W had 6 N at 1.87 to 2.24 Å, and lies 0.6 Å off the site, and one N atom has moved 1.3 Å off its site, and two N have formed a bond of 1.27 Å.", "At a charge of +3, HSE06 leaves a force of 1.7 eV/Å, net of any in the perfect cell, on an atom, so that state might gain up to some tenths of an eV by relaxing.", "HSE06 often makes so wide a gap too narrow, by a few tenths of an eV or, in the widest, by over 2 eV, so levels may lie further from one edge or both than is given, and one just inside the true gap may be missed."], "on_the_method": {"known_error": "Only two deep acceptors' levels were checked, which were 0.06 and 0.13 eV deeper than measured."}}, "run_times": {"this_property": ["Our DFT code, r²SCAN single point (10 atoms, 108 k-points): 9 s on 4 vCPUs (AMD EPYC).", "Our DFT code, HSE06 single point with band energies (10 atoms, 108 k-points, bands at 4 k-points): 41 s on 16 vCPUs (AMD EPYC).", "Our DFT code, r²SCAN single point with band energies (10 atoms, 196 k-points, bands at 4 k-points): 10 s on 4 vCPUs (AMD EPYC).", "Our DFT code, r²SCAN DFPT Γ-point phonons, permittivity and Born charges with their ground state (10 atoms, 5×5×5 k-mesh, further k-points of its own for the field's response): 23 s on 16 vCPUs (AMD EPYC).", "pydefect, finite-size charge corrections, 23 runs: 2 to 4 s each on 4 vCPUs, summing to 56 s.", "Its runs, timed or not, include those on the perfect crystal, and the semilocal search for the defect's structures."]}}